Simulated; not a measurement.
{"formula": "CdZnSe2", "space_group": "P3m1", "property": "surface energy and band edges", "of": {"face": "(1 1 -2 0)", "termination": "CdZnSe2, with CdZnSe2 at 2.06 Å beneath it as cut"}, "method": {"name": "r²SCAN+rVV10 on a slab, with HSE06 for the band edges that are marked so", "program": "our DFT code", "known_error": "In our tests on ten faces, ionisation energies were on average 0.4 eV off in HSE06 and 0.8 in r²SCAN, and up to 1.1 and 1.7 too low (MgO), and seven faces' affinities 0.3 and 0.4 eV off on average, and up to 0.9 and 1.2; the surface energy is untested."}, "notes": ["The cut breaks 4.1 Cd–Se (2.60 Å) and 4.1 Zn–Se (2.50 Å) bonds per nm², for the two new faces together.", "The slab is bare and stoichiometric. A learned potential (PET-OMat) chose its cut and starting positions, from which r²SCAN+rVV10 relaxed it, with its middle held. A reconstruction may have been missed.", "The remaining notes are on the crystal's structure and ground state.", "The gap in r²SCAN+rVV10 is typically 20 to 30% too narrow, by our tests."], "structure": {"cell": {"a": 4.13, "c": 6.857}, "sites": [["Cd", "1a", 0, 0, 0], ["Zn", "1b", "1/3", "2/3", 0.492], ["Se", "1a", 0, 0, 0.3836], ["Se", "1b", "1/3", "2/3", 0.8476]], "relaxed_in": "r²SCAN+rVV10", "starting_structure": "a calculated one from the Open Quantum Materials Database", "slab": {"atoms": 40, "thickness_A": 20.6, "surface_cell": {"a": 6.86, "b": 7.15, "gamma": 90.0}}}, "values": {"surface_energy_J_per_m2": 0.41, "ionisation_energy_eV": 5.79, "electron_affinity_eV": 4.57, "ionisation_energy_hse06_eV": 6.09, "electron_affinity_hse06_eV": 4.33, "gap_at_face_eV": 1.22, "tensile_surface_stress_averaged_over_directions_N_per_m": 0.5, "outer_atoms_move_out_from_slab_middle_A": {"Cd": -0.37, "Zn": -0.6, "Se": {"least": -0.06, "greatest": 0.38}}}, "ground_state": {"method": "r²SCAN+rVV10", "program": "our DFT code", "energy_above_hull_meV_per_atom": 29, "magnetic_order": "none"}, "repeats": [{"of": "a slab", "report": ["VASP repeated this slab, with its atoms where our DFT code left them. Its figures, with our DFT code's in brackets, are: surface energy 0.4 J/m² (0.41 J/m²); surface stress 0.5 N/m (0.5 N/m); ionisation energy 5.79 eV (5.79 eV); electron affinity 4.58 eV (4.57 eV).", "Its runs were for 2 slabs together."]}], "notes_on_the_results": {"notes": ["The remaining notes are on the crystal's structure and ground state.", "Another structure of this formula, one built by analogy in space group I-42d, lies 25 meV per atom below the crystal."]}, "run_times": {"this_property": ["The learned potential PET-OMat, first guess at the structure, which DFT may not use (4 atoms): 12 s on 4 vCPUs (Intel Xeon).", "The learned potential PET-OMat, screening and relaxations of candidate slabs, 3 runs (at most 128 atoms): from 41 s (1 face) to 2.5 min (12 faces) on 16 vCPUs, summing to 4.0 min.", "Our DFT code, r²SCAN+rVV10 relaxation in a fixed cell, 8 runs (cell with vacuum): from 18 s (24 atoms, 12 k-points, 6 steps) to 6.9 min (72 atoms, 9 k-points, 7 steps) on 16 vCPUs, summing to 16 min.", "Our DFT code, r²SCAN+rVV10 single point, 15 runs: from 16 s (48 atoms, 4 k-points, cell with vacuum) to 11 min (72 atoms, 42 k-points, cell with vacuum) on 16 vCPUs, summing to 30 min.", "Our DFT code, r²SCAN+rVV10 single point, 7 runs: from 11 s (4 atoms, 105 k-points) to 69 s (8 atoms, 168 k-points) on 4 vCPUs (Intel Xeon), summing to 4.3 min.", "Our DFT code, r²SCAN+rVV10 single point with band energies, 4 runs (cell with vacuum): from 30 s (24 atoms, 15 k-points, bands at 26 k-points) to 10 min (72 atoms, 12 k-points, bands at 17 k-points) on 16 vCPUs, summing to 15 min.", "Our DFT code, r²SCAN+rVV10 single point with band energies, 2 runs (4 atoms, bands at 1 k-point): 6 s (75 k-points) and 8 s (196 k-points) on 4 vCPUs (Intel Xeon).", "Our DFT code, HSE06 single point (4 atoms, 196 k-points): 15 s on 16 vCPUs (AMD EPYC).", "Our DFT code, HSE06 single point, 4 runs (cell with vacuum): from 19 s (16 atoms, 6 k-points) to 4.5 min (48 atoms, 4 k-points) on 16 vCPUs, summing to 7.7 min.", "Together these used 20 vCPU-hours.", "These runs were for 4 cuts of its faces together."]}}